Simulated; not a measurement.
{"formula": "V2O3(SeO3)2", "space_group": "P2_1/c", "property": "point defect", "of": {"defect": "interstitial Li"}, "method": {"name": "r²SCAN+rVV10 supercell at one k-point, searched from several starting structures in PBEsol, corrected for its size, and set against HSE06's band edges", "program": "VASP 6.6.1, with our DFT code for the band edges and the permittivity, and pydefect 0.10.1 for the correction"}, "notes": ["Charges from +1 to −1 were calculated, in a supercell of 104 atoms whose images lie 9.9 Å apart. There, at one mean-value k-point, away from Γ, VASP relaxed six defect structures with PBEsol, and then, with r²SCAN+rVV10, the best at each charge that the defect held. A relaxation stops, often at its first step in the second functional, once it is predicted to gain under 4 meV more in the first or 8 meV in the second, and that gain is counted. One that runs out of steps may have up to 50 meV left. The size correction (after Kumagai and Oba) uses a static permittivity of 5 to 26 by axis.", "Only its likeliest places were calculated, so a lower one may have been missed. Only the nearest neighbours are listed, so longer bonds may be left out. In such a compound of V, HSE06's gap may be too wide as well as too narrow, and the levels' depths err with it. The edges' error also passes into the formation energies of charged states, and of those with a shallow or localised carrier.", "The remaining notes are on the crystal's structure and ground state.", "In our tests on thirteen oxides of pentavalent V, the gap in r²SCAN was from 13% narrower than the measured one to 30% wider, and more often wider."], "caution": "The crystal's structure or ground state is in some doubt; see the notes after the results.", "values": {"host_band_gap_eV": 3.3, "stable_charges": [1, 0], "further_charges_may_be_stable": true, "transition_levels": [{"charges": "+1/0", "above_valence_band_eV": 2.51, "below_conduction_band_eV": 0.79, "kind": "electron localised at the defect"}], "formation_energy_with_fermi_level_at_valence_band_top_eV": {"+1": -2.31, "0": 0.2}, "formation_energy_with_fermi_level_in_mid_gap_eV": -0.66, "growth_for_these_energies": {"favours_the_defect": "most", "chemical_potentials_from_elements_at_0_K_eV": {"Li": -3.43}, "in_equilibrium_with": ["elemental Se", "solid Li₂SeO₃ (structure by analogy)", "solid Li₅V₁₂O₃₂ from the Materials Project"]}, "unpaired_electrons": {"+1": 0, "0": 1}, "capture_of_a_carrier": {"charge_before": 0, "captures": "hole", "zero_phonon_line_eV": 2.51, "relaxation_energy_eV": 0.58, "mean_phonon_energy_meV": 90, "huang_rhys_factor": 6.4, "classical_barrier_to_nonradiative_capture_eV": 1.61, "emission_peak_if_radiative_eV": 1.93, "emission_width_at_300_K_eV": 0.55}}, "structure": {"cell": {"a": 7.046, "b": 7.008, "c": 13.91, "beta": 101.2}, "sites": [["V", "4e", 0.0385, 0.1688, 0.4253], ["V", "4e", 0.388, 0.1286, 0.6313], ["Se", "4e", 0.0435, 0.72, 0.3581], ["Se", "4e", 0.4016, 0.6787, 0.6266], ["O", "4e", 0.0643, 0.537, 0.8412], ["O", "4e", 0.0918, 0.6967, 0.4829], ["O", "4e", 0.1708, 0.1707, 0.8932], ["O", "4e", 0.1864, 0.0618, 0.5305], ["O", "4e", 0.2023, 0.7355, 0.1656], ["O", "4e", 0.2025, 0.1924, 0.1654], ["O", "4e", 0.4672, 0.0974, 0.766], ["O", "4e", 0.4717, 0.7281, 0.4073], ["O", "4e", 0.4924, 0.1029, 0.3867]], "relaxed_in": "r²SCAN+rVV10", "starting_structure": "a calculated one from the Materials Project"}, "ground_state": {"method": "r²SCAN+rVV10", "program": "our DFT code", "energy_above_hull_meV_per_atom": 0, "magnetic_order": "none"}, "notes_on_the_results": {"notes": ["Aligned by the mean electrostatic potential, HSE06's valence-band top lies 0.55 eV below r²SCAN+rVV10's, and its conduction-band bottom 0.56 eV above r²SCAN+rVV10's, whose gap is 2.20 eV with the supercell's settings. Unless it is said below, a deep level stays put while those edges move, so its depth changes by that edge's shift.", "At the level (+1/0) the electron is localised on a single V (one with 5 O neighbours). Its energy is taken from the orbital that it fills, in the distorted cell with that orbital empty, since r²SCAN would spread it out, and moves with the conduction-band bottom from r²SCAN to HSE06. It isn't known whether the defect can turn negative, since no starting structure put a second electron into the first one's distortion.", "At a charge of +1, it has 4 O at 1.88 to 2.14 Å. At a charge of 0 the defect has the localised electron. 76% of its orbital is on one V, with 8% on another V nearby. The first V's 5 bonds to O, of 1.60 to 1.94 Å, lengthen by between 0.01 and 0.07 Å. Farther out, one Li at 3.02 Å moves most, by 0.17 Å.", "From its element at 0 K, whatever else that would form, it costs 3.43 eV less.", "At a charge of 0 the defect can capture a hole from the valence-band top, which frees 2.51 eV. The atoms then move, by 1.9 amu^½ Å in mass-weighted distance, and give 0.58 eV to phonons, so the emission peaks at 1.93 eV. Of that relaxation, 0.21 eV is the correction for the cell's size, mostly for the ions' polarisation beyond it. The motion and its forces are only those within the cell. By the forces that set off that motion, the phonons' mean energy is 90 meV, and so the Huang–Rhys factor is 6.4. That makes the band 0.54 eV wide at half its height in the cold, and 0.55 eV at 300 K. The two states' parabolas cross 1.6 eV up, which is the classical barrier to capture without light. Any error in HSE06's gap passes into these energies. Stiff modes rule the phonons' mean energy, so the Huang–Rhys factor is a lower bound. The hole is taken from its band's edge, though by this method it first traps itself in this crystal, by 0.55 eV, which would lower the zero-phonon line by as much. In our tests in GaN, this method's emission peaks were 0.15 to 0.9 eV too low.", "By this method an electron also traps itself in the perfect crystal, by 0.43 eV, so no more than the rest of its depth binds it to the defect.", "O₂ is taken as no richer than at 1000 K and 1 bar, and all else is at 0 K. With the Fermi level less than 2.31 eV above the valence-band top its energy is below zero, so it would form until it had pushed the Fermi level back.", "The remaining notes are on the crystal's structure and ground state.", "Learned potentials relaxed some other structures of this formula and put them higher, and DFT didn't calculate them, so one may still be lower."], "on_the_method": {"known_error": "This sort of defect wasn't checked systematically, but donors' levels deeper than 0.1 eV were 0.4 eV from measured ones on average, and anion vacancies' 0.6 eV; formation energies were 0.5 eV off for Schottky and Frenkel pairs, nearly all in halides, and a like calculation of neutral oxygen vacancies was 0.8 eV off."}}, "run_times": {"this_property": ["Our DFT code, r²SCAN single point, 2 runs (52 atoms): 10 s (18 k-points) and 24 s (72 k-points) on 16 vCPUs (AMD EPYC).", "Our DFT code, r²SCAN single point with band energies, 3 runs (52 atoms): from 13 s (18 k-points, bands at 5 k-points) to 37 s (18 k-points, bands at 66 k-points) on 16 vCPUs (AMD EPYC), summing to 64 s.", "Our DFT code, HSE06 single point (52 atoms, 18 k-points): 4.8 min on 32 vCPUs (AMD EPYC).", "Our DFT code, r²SCAN DFPT Γ-point phonons, permittivity and Born charges with their ground state (52 atoms, 24 k-points, further k-points of its own for the field's response): 5.8 min on 16 vCPUs (AMD EPYC).", "pydefect, finite-size charge corrections, 14 runs: 2 to 6 s each on 4 vCPUs (AMD EPYC), summing to 53 s.", "Its runs, timed or not, include those on the perfect crystal, and any on an element, but not those behind its hull of competing phases."]}}